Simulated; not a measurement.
{"formula": "ScRh", "space_group": "Pm-3m", "property": "relaxed structure and ground state", "method": {"name": "LAK", "program": "VASP 6.6.1", "in_general": "The crystal is relaxed with density functional theory in VASP, a plane-wave PAW code, using LAK, a meta-GGA functional, with spin. DFT starts from a learned potential's guess (PET-MAD or PET-OMat) where that lies near the starting structure, and from the starting structure too where the guess goes far. A few collinear magnetic orders are tried wherever a moment survives, and the relaxation keeps the starting symmetry unless such an order lowers it. All this is at 0 K, for perfectly ordered crystals, without zero-point energy, spin–orbit coupling, a Hubbard U or long-range dispersion forces. VASP gives the energies, forces and stresses, and our own optimiser moves the atoms and the cell, with the stress corrected for the finite cutoff."}, "structure": {"cell": {"a": 3.255}, "sites": [["Sc", "1a", 0, 0, 0], ["Rh", "1b", 0.5, 0.5, 0.5]], "relaxed_in": "LAK", "starting_structure": "a measured one from the Crystallography Open Database", "before_relaxation": {"space_group": "Pm-3m", "cell": {"a": 3.204}, "sites": [["Sc", "1a", 0, 0, 0], ["Rh", "1b", 0.5, 0.5, 0.5]]}}, "values": {"volume_Å3_per_atom": 17.24, "density_g_per_cm3": 7.12, "formation_energy_eV_per_atom": -1.064, "band_gap_eV": 0.0, "magnetic_order": "none"}, "measured": ["Measured at an unlisted temperature: a = 3.204 Å (Dwight et al., Acta Crystallographica 18, 835, 1965; COD 2310892). The relaxed volume is 4.8% larger."], "notes_on_the_results": {"notes": ["Relaxed ScRh: space group Pm-3m, 2 atoms in the primitive cell, 17.24 Å³ per atom, 7.12 g/cm³", "Neighbours: Sc has 8 Rh at 2.82 Å and 6 Sc at 3.25 Å. Rh has 8 Sc at 2.82 Å and 6 Rh at 3.25 Å.", "Formation energy: −1.064 eV per atom, from hcp Sc (space group P6_3/mmc, ferromagnetic in LAK, unlike the real metal) and fcc Rh (space group Fm-3m).", "Magnetism: no moments. No lower state came from starting with parallel spins.", "Band gap (LAK): none, so it is a metal. Its electrons could fill whole bands, but these overlap the next by at least 1.17 eV. The density of states at the Fermi level, averaged over about 0.1 eV, is 0.25 per eV per atom."]}, "run_times": {"this_calculation": ["VASP, LAK single point, 3 runs (2 atoms, light settings): from 35 s (1,024 k-points) to 59 s (1,024 k-points, spin-polarised) on 4 vCPUs (AMD EPYC), summing to 2.4 min.", "The learned potential PET-OMat, finite-difference Hessian to precondition DFT's relaxation, 2 runs (2 atoms): 9 s each on 4 vCPUs (AMD EPYC).", "VASP, LAK relaxation, 2 runs (2 atoms, 3 steps): 88 s (1,372 k-points) and 2.5 min (3,456 k-points) on 4 vCPUs (AMD EPYC).", "VASP, LAK single point with band energies (2 atoms, 1,372 k-points, bands at 140 k-points): 79 s on 4 vCPUs (AMD EPYC).", "Together these used 32 vCPU-minutes."]}}